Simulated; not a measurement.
{"formula": "C12H9Cl3N2Sn", "space_group": "P-1", "property": "refractive index and optical absorption", "method": {"name": "r²SCAN+rVV10 by independent particles, moved to HSE06's gap, without excitons, local fields, phonons or spin–orbit coupling", "program": "dft", "known_error": "In our tests on three crystals of molecules or rare-gas atoms the refractive index was 6 to 9% too high, partly because their relaxed cells are denser than the measured ones."}, "notes": ["Local fields, which are strong in a molecule or a molecular ion, would lower the index most along its bonds, and can halve the birefringence.", "The onsets rest on HSE06's gap, which is too narrow in such crystals, and leave out excitons, which lower a real edge and so take back much of that error, or reverse it. In our two tests, that gap lay 0.3 and 0.4 eV above the measured edge of absorption.", "If this is a halide perovskite, its gap with the coupling is far too narrow: in our tests by 0.5 eV with germanium, and in static cubic cells by 1.1 to 2.1 with tin and 1.5 with lead.", "Coordinates of k are in the reciprocal axes of the conventional cell."], "caution": "The crystal's structure or ground state is in some doubt; see the notes after the results.", "values": {"refractive_index_at_long_wavelengths": 1.95, "electronic_permittivity": 3.8, "refractive_index_at_589_nm": 2.16, "refractive_index_at_589_nm_by_polarisation": {"perpendicular to the bc plane": 1.66, "at 25° from b": 1.96, "at 41° from c": 2.71}, "birefringence_at_long_wavelengths": 0.647, "birefringence_at_589_nm": 1.049, "abbe_number": null, "onset_of_direct_absorption_at_1_per_μm_eV": 2.56, "onset_above_band_gap_eV": 0.08, "onset_of_direct_absorption_at_10_per_μm_eV": 2.7, "direct_absorption_at_589_nm_per_μm": 0, "efficiency_of_an_ideal_solar_cell_0.5_μm_thick_by_direct_absorption_percent": 10.9}, "structure": {"cell": {"a": 6.956, "b": 9.368, "c": 11.663, "alpha": 106.27, "beta": 102.86, "gamma": 102.61}, "sites": [["N", "2i", 0.2482, 0.4177, 0.4013], ["N", "2i", 0.2476, 0.5573, 0.4298], ["H", "2i", 0.2148, -0.0149, 0.095], ["H", "2i", 0.2147, 0.1208, 0.9396], ["H", "2i", 0.232, 0.1312, 0.3133], ["H", "2i", 0.2453, 0.4318, 0.611], ["H", "2i", 0.2451, 0.4005, 0.0024], ["H", "2i", 0.2578, 0.5742, 0.8282], ["H", "2i", 0.2469, 0.8459, 0.5201], ["H", "2i", 0.2575, 0.9861, 0.7346], ["H", "2i", 0.2642, 0.8497, 0.8903], ["Sn", "2i", 0.291, 0.6633, 0.2675], ["C", "2i", 0.2227, 0.1072, 0.1218], ["C", "2i", 0.2236, 0.1833, 0.0351], ["C", "2i", 0.2331, 0.1874, 0.2437], ["C", "2i", 0.239, 0.3418, 0.0701], ["C", "2i", 0.2442, 0.3447, 0.2778], ["C", "2i", 0.2492, 0.553, 0.6396], ["C", "2i", 0.2485, 0.631, 0.553], ["C", "2i", 0.2493, 0.4219, 0.1915], ["C", "2i", 0.2547, 0.6328, 0.7601], ["C", "2i", 0.2489, 0.7864, 0.5873], ["C", "2i", 0.2585, 0.7889, 0.7951], ["C", "2i", 0.2542, 0.8649, 0.7084], ["Cl", "2i", 0.0202, 0.7739, 0.2769], ["Cl", "2i", 0.3617, 0.7351, 0.0947], ["Cl", "2i", 0.3966, 0.1696, 0.5829]], "relaxed_in": "r²SCAN+rVV10", "starting_structure": "a measured one from the Crystallography Open Database"}, "ground_state": {"method": "r²SCAN+rVV10", "program": "dft", "energy_above_hull_meV_per_atom": 290, "magnetic_order": "none"}, "notes_on_the_results": {"notes": ["Every transition is moved up by 0.66 eV, which makes the least direct gap 2.54 eV, as in HSE06. The band gap in HSE06 is 2.48 eV, and without phonons nothing is absorbed between the two.", "The transition across r²SCAN+rVV10's least direct gap, at the zone-boundary point k = (0.5, 0, −0.5), is forbidden or nearly so: its Kane energy 2|p|²/m is under 0.01 eV. The first transition at that point whose mean Kane energy is 1 eV or more lies 0.19 eV higher.", "Some polarisation reaches 1 per μm at 2.54 eV, and at 3.28 eV all of them do, a spread of 0.74 eV. The first polarisation lies at 39° from c and the last at 24° from a, 83° apart.", "Up to 10 eV, the mean ε₂, smoothed by 0.1 eV, has peaks of 4.5 at 2.8 eV, 3.4 at 6.3 eV and 2.4 at 8.0 eV.", "The mean index rises by 0.4788 from 656 to 486 nm, for an Abbe number of 2.4, which doesn't count, since the crystal absorbs at or near those wavelengths.", "Sunlight (AM1.5G) offers 6.4 mA/cm² above the band gap of 2.48 eV, of which a film 500 nm thick on a mirror, with no reflection at its front, absorbs 5.4 by direct transitions. With only the radiative loss of a perfect absorber with that gap, a film's efficiency would be 10.9%.", "The remaining notes are on the crystal's structure and ground state.", "In our tests on crystals of molecules, so narrow a gap in r²SCAN+rVV10 was typically 25 to 40% narrower than HSE06's, which may itself be too narrow."]}, "run_times": {"this_property": ["HSE06 single point with band energies (54 atoms, 18 k-points, bands at 6 k-points): 78 s on 32 vCPUs (AMD EPYC).", "r²SCAN+rVV10 single point with independent-particle optics (54 atoms, 36 k-points, 252 bands, k·p interpolation between the k-points): 95 s on 16 vCPUs (Intel Xeon).", "r²SCAN+rVV10 single point with independent-particle optics (54 atoms, 36 k-points, 1 k-point for the optics, 74 empty bands): 24 s on 16 vCPUs (AMD EPYC).", "Together these used 73 vCPU-minutes."]}}